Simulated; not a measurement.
{"property": "binding energies and charge levels of a defect pair", "host": "bulk 2H-WSe₂", "formula": "WSe2", "space_group": "P6_3/mmc", "defect": "a vacancy of W next to an interstitial H", "symbol": "v_W–H_i", "method": "The defects' values and the gaps are calculated by DFT, and not measured. The main ones are the hybrid HSE06's, with r²SCAN's beside them where those were obtained. The program is the DFT code, a plane-wave PAW code, at 420 eV, with one mean-value k-point in each supercell. In every functional the cell is held at the measured lattice, and the host's sites and the distances between them are r²SCAN's. At each charge r²SCAN relaxed many starts in the small cell (sites, bonds made or broken, spins and random moves), and the best of those in the main cell. HSE06 then relaxed the best few at the charges that might be stable, with further starts where a carrier might settle on one atom. Charged cells have Kumagai and Oba's correction (Phys. Rev. B 89, 195205), by our own code, with the static permittivity. Band edges are the perfect crystal's in the same functional, a hybrid's from a coarse mesh plus r²SCAN's change to a fine one, and they aren't shifted to the measured gap. As a check of the size, r²SCAN's lowest structures were relaxed again in the large cell. There is no spin–orbit coupling, dispersion term or vibrational energy. Each run's spin is collinear and fixed. Open shells with no net spin were tried only on dangling bonds in a covalent crystal, or where some moments had turned over by themselves. Holes on separate anions were mostly tried only with parallel spins, so their net spin is undecided.", "known_error": "Against 60 measured levels of pairs, most of them in Si and none a deep one in an oxide, this method's HSE06 missed by 0.09 eV on average and by at most 0.42, so close levels or spins may be in the wrong order, and 14 of the 60 came out metastable or at or beyond a band's edge. Against 18 measured binding energies HSE06 missed by 0.21 eV on average and by at most 0.74, nearly always binding too strongly. Other functionals' values weren't checked against measurements. Levels in wide-gap oxides and nitrides are probably less sure, since they move with the share of exact exchange. The large cell moved about 95% of r²SCAN's levels and bindings by 0.09 eV or less, though it tends to move a layered host's further. Searching 61 defects again, with three times the random moves, found a lower state in HSE06 for 5 of them, by 0.2 to 0.5 eV, and at 7 of 183 stable charges.", "definitions": "The two parts are nearest neighbours of their kinds of site, and an interstitial lies beside its partner or on an atom beside it. A binding energy is the separate parts' energy less the pair's, so it's positive where they attract. At a fixed charge the parts share it in the cheapest way that their counted states allow, which may leave a hole (h⁺) or an electron (e⁻) to the crystal. At a given Fermi level each has its own stable charge, and electrons come and go at that level. A neutral defect is the lowest of its neutral state and its charged ones with their carriers given to the crystal, at the band's edge or self-trapped. Each charge has the lowest sites, shape and spin that were found for it, so a level may join states on unlike sites. Levels are thermodynamic. Stable charges, structures and unlabelled values are HSE06's. A level at or just beyond an edge is of a localised state, and may lie inside the real gap, above all where HSE06's is too narrow. Another functional's values are for the same charges, from its own valence band, and may lie outside its own gap. They're left out where no such state was obtained in it, or its lowest isn't counted. A state isn't counted if a carrier has over 30% of its weight spread on the far half of the atoms, so shallow, hydrogen-like levels are missing, and such a donor or acceptor shows as charged across the gap. Nor is one in which the host breaks down at an extreme charge, by joining its anions with more holes than the parts bring or by further atoms leaving their sites, though most that have a milder charge's shape do count, as do most pairs with v_O at +2. Such states weren't searched in full. A state's energy is its cell's less the perfect cell's, with its electrons exchanged at the valence band's top and no reservoir for its atoms. Its nearest atoms are in Å from its middle. An atom's moment is the spin in its share of the cell, which can be a neighbour's dangling bond's. A small v is a vacancy.", "notes_with_values_in_HSE06_unless_they_name_another_method": ["Some of these results are doubtful; see the notes after them."], "band_gap_eV": {"HSE06": 1.45, "r2SCAN": 1.1}, "binding_energies": {"at_fixed_charge": [{"reaction": "v_W(0) + H_i(+1) → v_W–H_i(+1)", "binding_eV": {"HSE06": 0.59, "r2SCAN": 0.49, "r2SCAN_in_the_large_cell": 0.49}}, {"reaction": "v_W(-1) + H_i(+1) → v_W–H_i(0)", "binding_eV": {"HSE06": 1.03, "r2SCAN": 0.96, "r2SCAN_in_the_large_cell": 0.93}}, {"reaction": "v_W(-2) + H_i(+1) → v_W–H_i(-1)", "binding_eV": {"HSE06": 1.58, "r2SCAN": 1.48, "r2SCAN_in_the_large_cell": 1.41}}, {"reaction": "v_W(-2) + H_i(0) → v_W–H_i(-2)", "binding_eV": {"HSE06": 1.79, "r2SCAN": 1.68, "r2SCAN_in_the_large_cell": 1.68}}], "by_fermi_level_in_HSE06": [{"fermi_level": "the valence band's top", "reaction": "v_W(0) + H_i(+1) → v_W–H_i(+1)", "binding_eV": {"HSE06": 0.59}}, {"fermi_level": "mid-gap", "reaction": "v_W(-1) + H_i(+1) + e⁻ → v_W–H_i(-1)", "binding_eV": {"HSE06": 1.38}}, {"fermi_level": "the conduction band's bottom", "reaction": "v_W(-3) + H_i(0) → v_W–H_i(-2) + e⁻", "binding_eV": {"HSE06": 1.74}}], "between_neutral_defects_in_HSE06": {"binding_eV": {"HSE06": 1.74}, "with_their_carriers_in_the_crystal": []}}, "stable_charges_in_HSE06": [1, 0, -1, -2], "charge_transition_levels": [{"transition": "(+1/0)", "above_valence_band_eV": {"HSE06": 0.03, "r2SCAN": -0.15, "r2SCAN_in_the_large_cell": -0.12}, "below_conduction_band_in_HSE06_eV": 1.42}, {"transition": "(0/-1)", "above_valence_band_eV": {"HSE06": 0.37, "r2SCAN": 0.21, "r2SCAN_in_the_large_cell": 0.2}, "below_conduction_band_in_HSE06_eV": 1.08}, {"transition": "(-1/-2)", "above_valence_band_eV": {"HSE06": 0.97, "r2SCAN": 0.79, "r2SCAN_in_the_large_cell": 0.75}, "below_conduction_band_in_HSE06_eV": 0.48}], "levels_at_or_just_beyond_an_edge_in_HSE06": [{"transition": "(-2/-3)", "above_valence_band_eV": {"HSE06": 1.5, "r2SCAN": 1.27, "r2SCAN_in_the_large_cell": 1.19}, "below_conduction_band_in_HSE06_eV": -0.05}], "parts_alone": {"v_W": {"stable_charges_in_HSE06": [0, -1, -2, -3], "charge_transition_levels": [{"transition": "(0/-1)", "above_valence_band_eV": {"HSE06": 0.46, "r2SCAN": 0.32, "r2SCAN_in_the_large_cell": 0.32}, "below_conduction_band_in_HSE06_eV": 0.99}, {"transition": "(-1/-2)", "above_valence_band_eV": {"HSE06": 0.92, "r2SCAN": 0.73, "r2SCAN_in_the_large_cell": 0.69}, "below_conduction_band_in_HSE06_eV": 0.52}, {"transition": "(-2/-3)", "above_valence_band_eV": {"HSE06": 1.39, "r2SCAN": 1.19, "r2SCAN_in_the_large_cell": 1.12}, "below_conduction_band_in_HSE06_eV": 0.05}], "levels_at_or_just_beyond_an_edge_in_HSE06": [{"transition": "(+1/0)", "above_valence_band_eV": {"HSE06": -0.01, "r2SCAN": -0.21, "r2SCAN_in_the_large_cell": -0.17}, "below_conduction_band_in_HSE06_eV": 1.45}]}, "H_i": {"stable_charges_in_HSE06": [1, 0], "charge_transition_levels": [{"transition": "(+1/0)", "above_valence_band_eV": {"HSE06": 1.18, "r2SCAN": 0.99, "r2SCAN_in_the_large_cell": 1.02}, "below_conduction_band_in_HSE06_eV": 0.27}]}}, "states": [{"method": "HSE06", "charge": 2, "stable_for_fermi_levels_eV": null, "net_spin_μB": 1, "structure": "One H lies between the sites, with 1 Se at 1.48 Å. A 6-fold site of W is empty, 4.08 Å from the H. Its largest moments, in μB, are 0.39 on Se, 0.36 on Se, 0.17 on Se and 0.16 on Se.", "energy_eV": {"HSE06": 10376.045}, "of_which_Kumagai_Oba_correction_eV": 0.14}, {"method": "HSE06", "charge": 1, "stable_for_fermi_levels_eV": [0.0, 0.03], "net_spin_μB": 0, "structure": "One H lies between the sites, with 1 Se at 1.48 Å. A 6-fold site of W is empty, 4.09 Å from the H.", "energy_eV": {"HSE06": 10375.641}, "of_which_Kumagai_Oba_correction_eV": -0.066, "nearest_atoms": ["H 1.29 0.75 -1.40", "Se 0.41 0.24 -0.32", "Se 0.18 0.10 2.75", "Se -1.26 -2.61 -0.14", "Se -2.90 0.22 -0.15", "Se -3.02 0.23 3.10", "Se -1.30 -2.75 3.12", "Se 0.35 2.11 -3.46", "Se 2.00 -0.76 -3.45", "Se 3.70 0.22 -0.29", "Se 2.04 3.09 -0.29", "W 0.42 2.15 1.36", "W 2.07 -0.72 1.37", "W -4.61 -0.68 1.49", "W -2.89 -3.66 1.49", "W -3.00 2.11 1.38", "W 0.33 -3.66 1.38", "Se 3.63 2.09 -3.44"], "next_state_found": {"method": "HSE06", "higher_by_eV": {"HSE06": 0.01}, "net_spin_μB": 2, "structure": "One H lies between the sites, with 1 Se at 1.48 Å. A 6-fold site of W is empty, 4.04 Å from the H. Its largest moments, in μB, are 0.38 on W, 0.36 on Se, 0.30 on Se, 0.29 on Se, 0.23 on Se and 0.21 on W."}}, {"method": "HSE06", "charge": 0, "stable_for_fermi_levels_eV": [0.03, 0.37], "net_spin_μB": 1, "structure": "One H lies between the sites, with 1 Se at 1.48 Å. A 6-fold site of W is empty, 4.03 Å from the H. Its largest moments, in μB, are 0.38 on W, 0.19 on W, 0.16 on W, 0.12 on Se and 0.11 on Se.", "energy_eV": {"HSE06": 10375.666}, "of_which_Kumagai_Oba_correction_eV": 0, "nearest_atoms": ["H -1.26 0.73 -1.39", "Se -0.38 0.23 -0.31", "Se -0.19 0.09 2.74", "Se 1.24 -2.66 -0.17", "Se 2.93 0.25 -0.19", "Se 2.98 0.27 3.07", "Se 1.28 -2.74 3.09", "Se -0.38 2.12 -3.46", "Se -2.02 -0.74 -3.46", "Se -2.04 3.08 -0.29", "Se -3.70 0.22 -0.29", "W -0.39 2.15 1.35", "W -2.07 -0.70 1.37", "W 4.59 -0.63 1.45", "W 2.85 -3.67 1.47", "W 2.96 2.16 1.38", "W -0.36 -3.66 1.37", "Se -3.66 2.11 -3.45"], "next_state_found": {"method": "HSE06", "higher_by_eV": {"HSE06": 0.05}, "net_spin_μB": 3, "structure": "One H lies between the sites, with 1 Se at 1.48 Å. A 6-fold site of W is empty, 4.04 Å from the H. Its largest moments, in μB, are 0.42 on W, 0.41 on Se, 0.37 on W, 0.36 on Se, 0.31 on W and 0.30 on Se."}}, {"method": "HSE06", "charge": -1, "stable_for_fermi_levels_eV": [0.37, 0.97], "net_spin_μB": 0, "structure": "One H lies between the sites, with 2 W at 1.87 Å. A 6-fold site of W is empty, 1.89 Å from the H.", "energy_eV": {"HSE06": 10376.037}, "of_which_Kumagai_Oba_correction_eV": 0.32, "nearest_atoms": ["H -0.01 -0.94 0.00", "W 1.58 -1.92 0.00", "W -1.59 -1.94 0.00", "Se 1.65 0.01 -1.65", "Se -1.67 -0.02 1.66", "Se -1.66 -0.02 -1.65", "Se 1.67 0.00 1.66", "Se 0.00 2.95 1.63", "Se 0.00 -2.92 1.69", "Se 0.00 -2.91 -1.70", "Se 0.00 2.97 -1.66", "W 3.27 0.85 0.00", "W -3.27 0.83 0.00", "W 1.59 3.91 -0.01", "W -1.59 3.91 -0.01"], "next_state_found": {"method": "HSE06", "higher_by_eV": {"HSE06": 0.09}, "net_spin_μB": 2, "structure": "One H lies between the sites, with 2 W at 1.85 to 1.86 Å. A 6-fold site of W is empty, 1.94 Å from the H. Its largest moments, in μB, are 0.41 on W, 0.39 on Se, 0.39 on Se, 0.24 on W, 0.15 on Se and 0.14 on Se."}}, {"method": "HSE06", "charge": -2, "stable_for_fermi_levels_eV": [0.97, 1.45], "net_spin_μB": 1, "structure": "One H lies between the sites, with 2 W at 1.87 to 1.88 Å. A 6-fold site of W is empty, 1.88 Å from the H. Its largest moments, in μB, are 0.47 on W, 0.21 on W and 0.10 on W.", "energy_eV": {"HSE06": 10377.005}, "of_which_Kumagai_Oba_correction_eV": 0.895, "nearest_atoms": ["H 0.00 -0.94 0.00", "W -1.59 -1.93 0.00", "W 1.62 -1.90 0.00", "Se -1.67 -0.03 -1.65", "Se -1.68 -0.04 1.66", "Se 1.68 0.02 -1.65", "Se 0.03 2.92 1.59", "Se 1.69 0.01 1.66", "Se 0.03 -2.90 1.69", "Se 0.03 -2.90 -1.69", "Se 0.03 2.95 -1.65", "W -3.28 0.83 0.00", "W 3.31 0.89 0.00", "W -1.54 3.92 -0.01", "W 1.65 3.91 -0.01"], "next_state_found": {"method": "HSE06", "higher_by_eV": {"HSE06": 0.18}, "net_spin_μB": 3, "structure": "One H lies between the sites, with 2 W at 1.87 Å. A 6-fold site of W is empty, 1.88 Å from the H. Its largest moments, in μB, are 0.44 on Se, 0.44 on Se, 0.41 on W, 0.41 on W, 0.29 on W and 0.29 on W."}}, {"method": "HSE06", "charge": -3, "stable_for_fermi_levels_eV": null, "net_spin_μB": 2, "structure": "One H lies between the sites, with 2 W at 1.87 Å. A 6-fold site of W is empty, 1.90 Å from the H. Its largest moments, in μB, are 0.41 on W, 0.40 on W, 0.35 on W and 0.35 on W.", "energy_eV": {"HSE06": 10378.501}, "of_which_Kumagai_Oba_correction_eV": 1.726}, {"method": "HSE06", "charge": -4, "stable_for_fermi_levels_eV": null, "net_spin_μB": 1, "structure": "One H lies between the sites, with 2 W at 1.88 Å. A 6-fold site of W is empty, 1.90 Å from the H. Its largest moments, in μB, are 0.40 on W, 0.39 on W and 0.10 on Se.", "energy_eV": {"HSE06": 10380.466}, "of_which_Kumagai_Oba_correction_eV": 2.763}, {"method": "HSE06", "charge": -5, "stable_for_fermi_levels_eV": null, "net_spin_μB": 0, "structure": "One H lies between the sites, with 2 W at 1.88 Å. A 6-fold site of W is empty, 1.92 Å from the H.", "energy_eV": {"HSE06": 10382.821}, "of_which_Kumagai_Oba_correction_eV": 3.993}], "search": {"charges_tried": [-5, -4, -3, -2, -1, 0, 1, 2, 3], "r2SCAN_relaxations_in_the_small_cell": 495, "r2SCAN_relaxations_in_the_main_cell": 55, "HSE06_relaxations": 28}, "host_crystal": {"lattice": "measured (Schutte et al., Journal of Solid State Chemistry, 1987, doi:10.1016/0022-4596(87)90057-0), with the atoms relaxed in r²SCAN", "primitive_cell_Å": ["3.2820 0.0000 0.0000", "-1.6410 2.8423 0.0000", "0.0000 0.0000 12.9600"], "atoms_Å": ["W 0.0000 1.8949 3.2400", "W 1.6410 0.9474 9.7200", "Se 0.0000 1.8949 8.0526", "Se 1.6410 0.9474 4.9074", "Se 1.6410 0.9474 1.5726", "Se 0.0000 1.8949 11.3874"], "static_permittivity_in_r2SCAN_xx_yy_zz": [14.7, 14.7, 6.8], "supercells": {"small": {"atoms": 72, "nearest_image_Å": 11.4}, "main": {"atoms": 120, "nearest_image_Å": 13.1, "matrix": [[0, -4, 0], [1, 0, 1], [-5, -3, 0]], "k_point": [0.23, 0.27, 0.25]}, "large": {"atoms": 240, "nearest_image_Å": 18.3}}}, "notes_on_the_results": {"notes_with_values_in_HSE06_unless_they_name_another_method": ["v_W–H_i(+1) has another spin within 0.1 eV, so its spin is undecided.", "v_W–H_i(0) has another spin within 0.1 eV, so its spin is undecided.", "v_W–H_i(-1) has another spin within 0.1 eV, so its spin is undecided.", "v_W–H_i(-3) has another spin within 0.1 eV, so its spin is undecided.", "v_W(+1) has another spin within 0.1 eV, so its spin is undecided.", "v_W(0) has another spin within 0.1 eV, so its spin is undecided.", "v_W(-1) has another spin within 0.1 eV, so its spin is undecided.", "v_W(-2) has another spin within 0.1 eV, so its spin is undecided.", "v_W(-3) has another spin within 0.1 eV, so its spin is undecided."]}, "run_times": ["search of many r²SCAN relaxations, four at a time, in the small cell, 14 runs (71 to 73 atoms): 2,096 to 4,074 s each on 16 vCPUs (AMD EPYC).", "r²SCAN relaxation, in the main cell, 56 runs: 88 to 558 s each on 8 vCPUs (AMD EPYC, Intel Xeon).", "HSE06 band edges, in the primitive cell (6 atoms): 15 s on 32 vCPUs (AMD EPYC).", "r²SCAN band edges, in the primitive cell, 2 runs (6 atoms): 6 to 10 s each on 32 vCPUs (AMD EPYC).", "HSE06 relaxation, in the main cell, 29 runs: 8 to 78 s each on one H100.", "r²SCAN relaxation, in the large cell, 6 runs: 6 to 22 s each on one H100."]}